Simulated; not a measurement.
{"series": "Responses to fields and strains: AlN with 12 X on cation sites, in a cell of 48 formula units, with the dopants filling adjacent basal planes in turn, stress-free", "what_changes": "the element X", "about": "These values are gathered from the members' own records, and the series may have further members that aren't given here. A pair of members is compared in the methods that have both. The methods disagree on it if two put it in opposite orders, each by more than any stated margin, and it's otherwise too close to tell if one is within that margin. Signs are counted likewise. A percentage is null where the mean size is within the margin. Agreement between methods doesn't show that they're right.", "quantities": [{"quantity": "the wurtzite phase's static permittivity along c", "methods_and_checks": ["DFT, for one domain at 0 K, from structures that the learned potential PET-MAD proposed. Each functional has its own relaxations. Against measurements, the static permittivity of stress-free cells in r²SCAN+rVV10 had errors of −35 to +15% (9 values) in AlN and its alloys."], "members": [{"member": "Sc", "r²SCAN+rVV10": 10.3, "r²SCAN": 10.34, "PBEsol": 11.18, "LDA": 10.94, "HSE06": 10.17}, {"member": "B", "r²SCAN+rVV10": 8.94, "r²SCAN": 8.96, "PBEsol": 9.56, "LDA": 9.32, "HSE06": 8.88}, {"member": "Y", "note": "Its own record lists a doubt. In r²SCAN+rVV10, r²SCAN, PBEsol, LDA and HSE06 the wurtzite cell would deform if it were wholly free, so its permittivity is only that of a held cell.", "r²SCAN": 10.15, "PBEsol": 10.95, "LDA": 10.75, "HSE06": 9.92}, {"member": "La", "note": "Its own record lists a doubt. In r²SCAN+rVV10, r²SCAN, PBEsol, LDA and HSE06 the wurtzite cell would deform if it were wholly free, so its permittivity is only that of a held cell.", "r²SCAN": 13.92, "PBEsol": 14.94, "LDA": 14.68, "HSE06": 13.2}, {"member": "In", "r²SCAN+rVV10": 9.73, "r²SCAN": 9.78, "PBEsol": 10.52, "LDA": 10.17, "HSE06": 9.56}]}, {"quantity": "the wurtzite phase's e33, in C/m²", "methods_and_checks": ["DFT, for one domain at 0 K, from structures that the learned potential PET-MAD proposed. Each functional has its own relaxations. Against measurements, the constants e of stress-free cells in r²SCAN+rVV10 had errors of −13 to +24% (14 values) in AlN and its alloys."], "members": [{"member": "Sc", "r²SCAN+rVV10": 1.4, "r²SCAN": 1.35, "PBEsol": 1.52, "LDA": 1.59, "HSE06": 1.42}, {"member": "B", "r²SCAN+rVV10": 1.36, "r²SCAN": 1.33, "PBEsol": 1.44, "LDA": 1.49, "HSE06": 1.4}, {"member": "Y", "note": "No value in r²SCAN+rVV10. It's unstable against some strain, so nothing that rests on its stiffness is given."}, {"member": "La", "note": "No value in r²SCAN+rVV10. It's unstable against some strain, so nothing that rests on its stiffness is given."}, {"member": "In", "r²SCAN+rVV10": 1.17, "r²SCAN": 1.12, "PBEsol": 1.22, "LDA": 1.28, "HSE06": 1.2}], "agreement": {"margin": 0.015, "all methods": {"on_each_member's_sign": {"agree": 3, "disagree": 0}, "on_each_pair's_order": {"agree": 3, "disagree": 0}}, "r²SCAN against r²SCAN+rVV10": {"on_each_member's_sign": {"agree": 3, "disagree": 0}, "on_each_pair's_order": {"agree": 3, "disagree": 0}, "mean_difference": -0.0433, "mean_absolute_difference_as_percent_of_the_mean_size": 3.3, "mean_absolute_difference_in_changes_between_members_as_percent_of_their_mean_size": 8.7}, "PBEsol against r²SCAN+rVV10": {"on_each_member's_sign": {"agree": 3, "disagree": 0}, "on_each_pair's_order": {"agree": 3, "disagree": 0}, "mean_difference": 0.0833, "mean_absolute_difference_as_percent_of_the_mean_size": 6.4, "mean_absolute_difference_in_changes_between_members_as_percent_of_their_mean_size": 30.4}, "LDA against r²SCAN+rVV10": {"on_each_member's_sign": {"agree": 3, "disagree": 0}, "on_each_pair's_order": {"agree": 3, "disagree": 0}, "mean_difference": 0.143, "mean_absolute_difference_as_percent_of_the_mean_size": 10.9, "mean_absolute_difference_in_changes_between_members_as_percent_of_their_mean_size": 34.8}, "HSE06 against r²SCAN+rVV10": {"on_each_member's_sign": {"agree": 3, "disagree": 0}, "on_each_pair's_order": {"agree": 3, "disagree": 0}, "mean_difference": 0.03, "mean_absolute_difference_as_percent_of_the_mean_size": 2.3, "mean_absolute_difference_in_changes_between_members_as_percent_of_their_mean_size": 8.7}}}, {"quantity": "the wurtzite phase's d33 with its plane clamped, in pm/V", "methods_and_checks": ["DFT, for one domain at 0 K, from structures that the learned potential PET-MAD proposed. Each functional has its own relaxations. Against measurements, the constants d of stress-free cells in r²SCAN+rVV10 had errors of −22 to +28% (9 values) in AlN and its alloys."], "members": [{"member": "Sc", "r²SCAN+rVV10": 4.5, "r²SCAN": 4.33, "PBEsol": 5.34, "LDA": 5.37, "HSE06": 4.59}, {"member": "B", "r²SCAN+rVV10": 3.26, "r²SCAN": 3.21, "PBEsol": 3.72, "LDA": 3.66, "HSE06": 3.39}, {"member": "Y", "note": "No value in r²SCAN+rVV10. It's unstable against some strain, so nothing that rests on its stiffness is given."}, {"member": "La", "note": "No value in r²SCAN+rVV10. It's unstable against some strain, so nothing that rests on its stiffness is given."}, {"member": "In", "r²SCAN+rVV10": 3.12, "r²SCAN": 3.03, "PBEsol": 3.52, "LDA": 3.49, "HSE06": 3.23}], "agreement": {"margin": 0.05, "all methods": {"on_each_member's_sign": {"agree": 3, "disagree": 0}, "on_each_pair's_order": {"agree": 3, "disagree": 0}}, "r²SCAN against r²SCAN+rVV10": {"on_each_member's_sign": {"agree": 3, "disagree": 0}, "on_each_pair's_order": {"agree": 3, "disagree": 0}, "mean_difference": -0.103, "mean_absolute_difference_as_percent_of_the_mean_size": 2.8, "mean_absolute_difference_in_changes_between_members_as_percent_of_their_mean_size": 8.7}, "PBEsol against r²SCAN+rVV10": {"on_each_member's_sign": {"agree": 3, "disagree": 0}, "on_each_pair's_order": {"agree": 3, "disagree": 0}, "mean_difference": 0.567, "mean_absolute_difference_as_percent_of_the_mean_size": 15.6, "mean_absolute_difference_in_changes_between_members_as_percent_of_their_mean_size": 31.9}, "LDA against r²SCAN+rVV10": {"on_each_member's_sign": {"agree": 3, "disagree": 0}, "on_each_pair's_order": {"agree": 3, "disagree": 0}, "mean_difference": 0.547, "mean_absolute_difference_as_percent_of_the_mean_size": 15.1, "mean_absolute_difference_in_changes_between_members_as_percent_of_their_mean_size": 36.2}, "HSE06 against r²SCAN+rVV10": {"on_each_member's_sign": {"agree": 3, "disagree": 0}, "on_each_pair's_order": {"agree": 3, "disagree": 0}, "mean_difference": 0.11, "mean_absolute_difference_as_percent_of_the_mean_size": 3.0, "mean_absolute_difference_in_changes_between_members_as_percent_of_their_mean_size": 2.9}}}, {"quantity": "the wurtzite phase's thickness coupling kt², in %", "methods_and_checks": ["DFT, for one domain at 0 K, from structures that the learned potential PET-MAD proposed. Each functional has its own relaxations. Against measurements, the coupling of stress-free cells in r²SCAN+rVV10 had errors of −4 to +94% (7 values) in AlN and its alloys."], "members": [{"member": "Sc", "r²SCAN+rVV10": 6.5, "r²SCAN": 6.0, "PBEsol": 7.6, "LDA": 8.1, "HSE06": 6.7}, {"member": "B", "r²SCAN+rVV10": 5.3, "r²SCAN": 5.1, "PBEsol": 5.9, "LDA": 6.2, "HSE06": 5.7}, {"member": "Y", "note": "No value in r²SCAN+rVV10. It's unstable against some strain, so nothing that rests on its stiffness is given."}, {"member": "La", "note": "No value in r²SCAN+rVV10. It's unstable against some strain, so nothing that rests on its stiffness is given."}, {"member": "In", "r²SCAN+rVV10": 4.0, "r²SCAN": 3.8, "PBEsol": 4.4, "LDA": 4.7, "HSE06": 4.4}], "agreement": {"margin": 0.15, "all methods": {"on_each_member's_sign": {"agree": 3, "disagree": 0}, "on_each_pair's_order": {"agree": 3, "disagree": 0}}, "r²SCAN against r²SCAN+rVV10": {"on_each_member's_sign": {"agree": 3, "disagree": 0}, "on_each_pair's_order": {"agree": 3, "disagree": 0}, "mean_difference": -0.3, "mean_absolute_difference_as_percent_of_the_mean_size": 5.7, "mean_absolute_difference_in_changes_between_members_as_percent_of_their_mean_size": 12.0}, "PBEsol against r²SCAN+rVV10": {"on_each_member's_sign": {"agree": 3, "disagree": 0}, "on_each_pair's_order": {"agree": 3, "disagree": 0}, "mean_difference": 0.7, "mean_absolute_difference_as_percent_of_the_mean_size": 13.3, "mean_absolute_difference_in_changes_between_members_as_percent_of_their_mean_size": 28.0}, "LDA against r²SCAN+rVV10": {"on_each_member's_sign": {"agree": 3, "disagree": 0}, "on_each_pair's_order": {"agree": 3, "disagree": 0}, "mean_difference": 1.07, "mean_absolute_difference_as_percent_of_the_mean_size": 20.3, "mean_absolute_difference_in_changes_between_members_as_percent_of_their_mean_size": 36.0}, "HSE06 against r²SCAN+rVV10": {"on_each_member's_sign": {"agree": 3, "disagree": 0}, "on_each_pair's_order": {"agree": 3, "disagree": 0}, "mean_difference": 0.333, "mean_absolute_difference_as_percent_of_the_mean_size": 6.3, "mean_absolute_difference_in_changes_between_members_as_percent_of_their_mean_size": 8.0}}}, {"quantity": "the wurtzite phase's C33, in GPa", "methods_and_checks": ["DFT, for one domain at 0 K, from structures that the learned potential PET-MAD proposed. Each functional has its own relaxations. Against measurements, the stiffness of stress-free cells in r²SCAN+rVV10 had errors of −16 to +14% (19 values) in AlN and its alloys."], "members": [{"member": "Sc", "r²SCAN+rVV10": 311.0, "r²SCAN": 311.0, "PBEsol": 284.0, "LDA": 296.0, "HSE06": 309.0}, {"member": "B", "r²SCAN+rVV10": 418.0, "r²SCAN": 416.0, "PBEsol": 388.0, "LDA": 406.0, "HSE06": 414.0}, {"member": "Y", "note": "No value in r²SCAN+rVV10. It's unstable against some strain, so nothing that rests on its stiffness is given."}, {"member": "La", "note": "No value in r²SCAN+rVV10. It's unstable against some strain, so nothing that rests on its stiffness is given."}, {"member": "In", "r²SCAN+rVV10": 374.0, "r²SCAN": 371.0, "PBEsol": 347.0, "LDA": 366.0, "HSE06": 372.0}], "agreement": {"margin": 1.5, "all methods": {"on_each_member's_sign": {"agree": 3, "disagree": 0}, "on_each_pair's_order": {"agree": 3, "disagree": 0}}, "r²SCAN against r²SCAN+rVV10": {"on_each_member's_sign": {"agree": 3, "disagree": 0}, "on_each_pair's_order": {"agree": 3, "disagree": 0}, "mean_difference": -1.67, "mean_absolute_difference_as_percent_of_the_mean_size": 0.5, "mean_absolute_difference_in_changes_between_members_as_percent_of_their_mean_size": 2.8}, "PBEsol against r²SCAN+rVV10": {"on_each_member's_sign": {"agree": 3, "disagree": 0}, "on_each_pair's_order": {"agree": 3, "disagree": 0}, "mean_difference": -28.0, "mean_absolute_difference_as_percent_of_the_mean_size": 7.6, "mean_absolute_difference_in_changes_between_members_as_percent_of_their_mean_size": 2.8}, "LDA against r²SCAN+rVV10": {"on_each_member's_sign": {"agree": 3, "disagree": 0}, "on_each_pair's_order": {"agree": 3, "disagree": 0}, "mean_difference": -11.7, "mean_absolute_difference_as_percent_of_the_mean_size": 3.2, "mean_absolute_difference_in_changes_between_members_as_percent_of_their_mean_size": 6.5}, "HSE06 against r²SCAN+rVV10": {"on_each_member's_sign": {"agree": 3, "disagree": 0}, "on_each_pair's_order": {"agree": 3, "disagree": 0}, "mean_difference": -2.67, "mean_absolute_difference_as_percent_of_the_mean_size": 0.7, "mean_absolute_difference_in_changes_between_members_as_percent_of_their_mean_size": 1.9}}}]}